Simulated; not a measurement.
{"defect": "a vacancy of O", "passivant": "F", "place": "1.8 Å into the amorphous SiO₂ from interface 1, Si(001) under SiO₂", "stack": "SiO₂ on Si(001) (model 3)", "series": ["the passivants of one O vacancy (at O200, a vacancy of O) in a stack of SiO₂ on Si(001) (model 3), by the passivant", "F at the O vacancy of amorphous SiO₂ in a stack of SiO₂ on Si(001) (model 3), by its depth at interface 1, Si(001) under SiO₂", "F, at the vacancy that O200 leaves in a stack of SiO₂ on Si(001) (model 3), and in stacks of the same bonding, by the channel's share of Ge"], "model": "The clean cell has 208 atoms and is 10.9 × 10.9 Å in the plane. It repeats 18 Å of Si and 12 Å of amorphous SiO₂, with no vacuum. In the plane the Si has r²SCAN's lattice constant (a = 5.444 Å). The film is one small, fully bonded network of about 2.2 g/cm³, which stands in for the glass. The channel's atoms with one, two and three bonds to O number 2, 5 and 2 at interface 1, and 2, 5 and 0 at interface 2. The cell is one of 48 networks that were annealed by switching bonds under a model of springs, with six H atoms on chosen sorts of site. The learned potential PET-MAD relaxed the lowest, and r²SCAN chose among eight for a low energy, a clean gap, a small field in the channel and a usual density. The cell was aged until 47 anneals and pushes with PET-MAD proposed nothing that r²SCAN put 0.01 eV lower. r²SCAN then relaxed its atoms and its period. A real interface has many local structures, and this is only one. The disorder of so small a cell leaves a built-in field of about 0.5 V/nm in the film, in HSE06, which shifts its levels with depth.", "method": "Plane-wave PAW DFT in our DFT code, with waves that fade out about a cutoff of 510 eV and end at 561, the one k-point (¼, ¼, ¼) and 0.01 eV of Gaussian smearing. The meta-GGA r²SCAN and the screened hybrid HSE06 each relaxed all the atoms, at a fixed lattice. The learned potential PET-MAD, which knows no charge, relaxed 48 starts of the bare defect and 50 with the passivant, and proposed their forms. Rough neutral single points, and then the relaxed states' orbitals, suggested which charges could be stable with the Fermi level between about -1.6 and 2.7 eV on HSE06's scale below. No charge past ±4 was tried, nor past ±2 in a cell that differs from the clean one only by an O atom or an added H. r²SCAN relaxed the likeliest forms, and any that were built by rule, with the charge +2 or 0 when bare and +1, 0 or −1 with the passivant. In each charge that the bare defect or the passivated one held, it also relaxed any new form among the lowest two that another learned potential found from those forms and 32 or more distortions. For the bare and the passivated defect that search had two rounds, whose starts and forms are counted together, repeats included. The second had more and other distortions, and handed up to twice as many forms to r²SCAN. HSE06 relaxed the lowest of them, and further starts. Each charge's lowest state was then solved again with a free spin and a search for lower electronic states. A charge counts only if it stays at the defect, and its periodic images are removed by this study's own solution of Komsa and Pasquarello's model for layered dielectrics. The single points are only of the charges that HSE06 holds. So small a cell can't show a shallow level. A layer's band edges are calculated apart, in the same functional on a k-mesh, and lined up by the potential at its inner atoms. They are the bulk material's, and lack a thin layer's confinement, though a monolayer's are those of the lone sheet. A crystal's have r²SCAN's shift from spin–orbit coupling, which nothing else has, and a glass's lie in the tails of its bands. No energy has vibrations or temperature.", "known_errors": "Against 10 measured activation energies of H₂'s reaction with dangling bonds and of the H's loss, with zero-point terms, HSE06 was 0.35 eV off on average (16% of their size). That missed our marks, but beat predicting no change between like cases. The others' mean misses were: HISS 0.36 eV (17%), r²SCAN 0.39 eV (18%). At the Si and Ge of a channel, its barriers counted from H₂ in the gas were on average 0.33 eV too low (21%), and its energies to free an H atom 0.48 eV too high (18%). Some of the measured barriers count from H₂ dissolved in the oxide, which could move that first error by 0.1 eV (6%) either way. Those are all in Si, SiGe, SiC or SiO₂, and no other material's, passivant's or step's energy was checked. r²SCAN's anharmonic X–H stretches were on average 2.6% from 12 measured ones, some of them on free surfaces. That failed our check, as it did no better between like cases than predicting no change. Against 10 measured levels of dangling bonds at Si and SiC under SiO₂, HSE06 was 0.58 eV off on average (28% of the gap). That failed our check, as it did no better between like cases than predicting no change. On Si its +1/0 levels were on average 0.31 eV too low (28%), and its 0/−1 levels 0.13 eV too high (12%). On SiC those of a C adatom over a second-layer C, which may not be the measured centre, were 2.01 eV too high (62%). Against 46 measured levels of main-group defects in bulk crystals, placed in the middle of such stacks' channels, HSE06 gave a value for 43, and was 0.13 eV off on average (7% of the gap). That missed our marks, but beat predicting no change between like cases. Against 24 measured levels of transition metals placed likewise, HSE06 was 0.18 eV off on average (13% of the gap). That passed our check. Against 9 measured levels in insulators, which are less surely assigned, HSE06 gave a value for 7, and was 0.54 eV off on average (8% of the insulator's calculated gap), mostly too low. That missed our marks, but beat predicting no change between like cases. Against 36 measured valence offsets at insulators, HSE06 was 0.73 eV off on average (36% of their size), mostly too low. That missed our marks, but beat predicting no change between like cases. HSE06's isotropic hyperfine couplings were a median of 22% from 9 measured ones. That missed our marks, but beat predicting no change between like cases. This stack's HSE06 barrier for holes from Si into amorphous SiO₂, as a mean over its interfaces, is 0.69 eV (15%) under the median of 4 laboratories' measurements. This stack's HSE06 barrier for electrons from the valence edge of Si into amorphous SiO₂, as a mean over its interfaces, is 0.55 eV (13%) under the median of 2 laboratories' measurements. A 4×4 k-mesh moved r²SCAN's formation energies of seven defects by up to 0.03 eV (about 1%) in a stack on Si that is 12 Å wide, and a Si vacancy's by 0.18 eV (about 5%) in one of 11 Å. The search for forms had one round unless the method says two, and it can miss a lower one, above all in a glass. After one round, a harder search put some charge over 0.1 eV lower in r²SCAN in 18 of 70 random defects, by 0.55 eV on average (19% of those formation energies) and up to 1.3. After two, a third round did so in 8 of 50 others, by 0.47 eV on average (23% of those formation energies) and up to 1.0. A state with fewer than two unpaired electrons had our DFT code's light search for lower electronic states, and its standard one lowered none of 180 such states. In 139 defects, VASP's r²SCAN levels on the same structures differed by 0.02 eV on average (0.8% of the first layer's HSE06 gap). In 73 cases drawn at random, a wider search from another seed found a passivated form over 0.1 eV lower in r²SCAN for 21, by up to 3.44 eV (74% of its binding energy). In 69 cases, VASP's r²SCAN binding energy on the same structures differed by 0.03 eV on average (0.5%).", "notes": ["The lone interstitial: In HSE06's charge −1 it brings the new bond Si136–F209.", "Bare: In charge 0 the atoms ended in different forms in HSE06 and r²SCAN, so part of their difference is one of structure.", "Bare: Other charges were tried only in r²SCAN, which gave none that HSE06 took up. This cell can't show a shallow level.", "Bare: The defect may have further levels in its own layer's wider gap, since a charge whose orbital lies in the bands of Si can't be kept on it here.", "With the passivant: The defect may have further levels in its own layer's wider gap, since a charge whose orbital lies in the bands of Si can't be kept on it here.", "With the passivant: In charge 0 it lies 3.8 Å into the amorphous SiO₂ from interface 1, Si(001) under SiO₂.", "With the passivant: In charge −1 it lies 3.8 Å into the amorphous SiO₂ from interface 1, Si(001) under SiO₂."], "conventions": "Edges, levels and orbitals count from each functional's own valence edge of Si, where that layer comes nearest to the bare defect, though a lone interstitial inside that layer counts from the edge at its own place. A built-in field makes that edge vary with depth, which moves any energy that changes the charge. A binding energy is what it takes to remove the passivant, and a reaction energy is negative where passivation gives energy off. An energy at an edge or at mid-gap has the Fermi level there in Si, and each defect in its lowest held charge. Atoms keep their numbers in the clean stack, added ones follow those, and z runs across the layers. Each near atom is at its periodic image nearest the defect, so a bond may cross the cell's edge. An IAO charge is an atom's charge in our DFT code's intrinsic atomic orbitals.", "band_edges_eV": {"HSE06": {"Si": {"valence": 0.0, "conduction": 1.13}, "amorphous SiO₂": {"valence": -3.54, "conduction": 3.94}}, "HISS": {"Si": {"valence": 0.0, "conduction": 1.41}, "amorphous SiO₂": {"valence": -4.03, "conduction": 4.51}}, "TASK": {"Si": {"valence": 0.0, "conduction": 1.0}, "amorphous SiO₂": {"valence": -3.35, "conduction": 5.15}}, "r²SCAN": {"Si": {"valence": 0.0, "conduction": 0.76}, "amorphous SiO₂": {"valence": -2.95, "conduction": 3.41}}, "G₀W₀ from HSE06, in the bulk crystal, on HSE06's scale, with no like correction to the defect's levels": {"known_error": "G₀W₀'s edges aren't shown to be better than the hybrids'. It has no vertex terms or vibrations, its gap of Si is 1.41 eV, or 26% over the 1.12 measured at room temperature, and a start from r²SCAN made seven crystals' gaps 6 to 15% narrower.", "Si": {"valence": -0.55, "conduction": 0.86}}}, "binding_energy_eV": {"against a free F atom": {"with both in charge 0": {"HSE06": 4.22, "HISS": 4.43, "r²SCAN": 4.62}, "at the valence edge": {"HSE06": 5.03, "HISS": 5.38, "r²SCAN": 5.09}, "at mid-gap": {"HSE06": 4.47, "HISS": 4.68, "r²SCAN": 4.71}, "at the conduction edge": {"HSE06": 4.28, "HISS": 4.43, "r²SCAN": 4.62}}, "against interstitial F, as found at one place 5.2 Å into the amorphous SiO₂": {"at the valence edge, where HSE06 gives that the charge −1": {"HSE06": 2.57, "r²SCAN": 2.1}, "at mid-gap, where HSE06 gives that the charge −1": {"HSE06": 1.44, "r²SCAN": 1.34}, "at the conduction edge, where HSE06 gives that the charge −1": {"HSE06": 0.7, "r²SCAN": 0.87}}}, "reaction_energy_at_mid-gap_eV": {"exchanging atoms with F₂ molecules": {"HSE06": -3.69, "HISS": -4.03, "r²SCAN": -3.85}, "from HF, giving off 1/2 H₂": {"HSE06": -0.78, "HISS": -0.99, "r²SCAN": -1.04}}, "effect on the gap of Si": {"bare, it is neutral across the gap; with the passivant, it has a deep level in the gap": ["HSE06", "HISS", "TASK", "r²SCAN"]}, "lowest_held_charges_as_the_Fermi_level_rises_through_that_gap": {"bare": {"HSE06": ["0"], "HISS": ["0"], "TASK": ["0"], "r²SCAN": ["0"]}, "passivated": {"HSE06": ["+1", "0", "−1"], "HISS": ["+1", "0"], "TASK": ["+1", "0", "−1"], "r²SCAN": ["+1", "0"]}}, "charge_transition_levels_eV": {"bare": "No deep level was found.", "passivated": {"+1/0": {"HSE06": 0.81, "HISS": 0.96, "TASK": 0.47, "r²SCAN": 0.47}, "0/−1": {"HSE06": 1.07, "HISS": 1.41, "TASK": 0.9, "r²SCAN": 0.8}}}, "agreement_of_the_functionals": {"spread_of_the_binding_energy_at_mid-gap": "0.24 eV, or 5% of HSE06's binding energy", "all_give_the_reaction_with_the_elements_one_sign": true}, "bare_at_mid-gap_in_HSE06": [{"charge": "0", "net_spin_moment_mu_B": 0, "atoms": [{"atom": "Si117", "bonds_angstrom": {"O198": 1.623, "O183": 1.626, "O206": 1.646, "Si105": 2.374}, "bond_angles_degrees": [94.7, 103.9, 106.5, 109.1, 110.0, 131.3], "iao_charge": 1.45, "iao_charge_in_the_clean_stack": 1.83}, {"atom": "Si105", "bonds_angstrom": {"O174": 1.693, "Si125": 2.359, "Si103": 2.365, "Si117": 2.374}, "bond_angles_degrees": [92.0, 99.8, 101.0, 103.0, 123.3, 141.5], "iao_charge": 0.33, "iao_charge_in_the_clean_stack": 1.05}, {"atom": "Si100", "bonds_angstrom": {"H106": 1.49, "Si93": 2.327, "Si92": 2.332, "Si103": 2.37}, "bond_angles_degrees": [103.1, 103.7, 108.1, 109.7, 113.6, 117.5], "iao_charge": 0.12, "iao_charge_in_the_clean_stack": 0.04}, {"atom": "Si103", "bonds_angstrom": {"Si95": 2.339, "Si96": 2.361, "Si105": 2.365, "Si100": 2.37}, "bond_angles_degrees": [92.6, 99.6, 109.0, 109.5, 116.8, 128.4], "iao_charge": -0.05, "iao_charge_in_the_clean_stack": -0.19}, {"atom": "Si125", "bonds_angstrom": {"O201": 1.63, "O191": 1.635, "O152": 1.654, "Si105": 2.359}, "bond_angles_degrees": [102.0, 107.0, 108.0, 112.0, 112.9, 114.8], "iao_charge": 1.44, "iao_charge_in_the_clean_stack": 1.49}], "distances_across_the_defect_angstrom": {"Si117–Si105": 2.37}, "new_bonds_angstrom": {"Si100–Si103": 2.37, "Si105–Si117": 2.37, "Si105–Si125": 2.36}, "broken_bonds_angstrom": {"Si100–Si105": 3.42, "Si103–Si125": 3.64}, "largest_move_of_a_host_atom_angstrom": {"within 5 Å": 1.4, "beyond": 0.4}, "included_correction_for_periodic_images_eV": 0.0}], "passivated_in_HSE06": [{"charge": "+1", "net_spin_moment_mu_B": 0, "atoms": [{"atom": "F209", "bonds_angstrom": {"Si117": 1.682, "Si105": 2.0}, "bond_angles_degrees": [134.0], "iao_charge": -0.48}, {"atom": "Si117", "bonds_angstrom": {"O198": 1.578, "O183": 1.589, "O206": 1.595, "F209": 1.682}, "bond_angles_degrees": [102.7, 102.9, 108.2, 112.1, 112.8, 116.7], "iao_charge": 1.9, "iao_charge_in_the_clean_stack": 1.83}, {"atom": "Si105", "bonds_angstrom": {"O174": 1.619, "F209": 2.0, "Si100": 2.278, "Si103": 2.342}, "bond_angles_degrees": [91.4, 96.6, 108.4, 115.8, 119.0, 121.6], "iao_charge": 0.92, "iao_charge_in_the_clean_stack": 1.05}], "distances_across_the_defect_angstrom": {"Si117–Si105": 3.39}, "new_bonds_angstrom": {"Si105–F209": 2.0, "Si117–F209": 1.68}, "largest_move_of_a_host_atom_angstrom": {"within 5 Å": 0.28, "beyond": 0.04}, "included_correction_for_periodic_images_eV": 0.11, "near_atoms_angstrom": {"Si117": [0.19, -0.37, -0.27], "O206": [0.53, 1.17, -0.02], "O183": [-1.32, -0.81, -0.05], "O198": [1.2, -1.34, 0.45], "F209": [0.38, -0.54, -1.93], "Si135": [1.31, 2.36, -0.81], "Si126": [-2.04, -2.0, 0.83], "O174": [1.64, 1.72, -2.27], "O168": [-0.86, -2.77, 1.61], "Si105": [1.13, 0.64, -3.37], "O147": [-3.01, -1.34, 1.92], "O201": [3.36, -1.73, -0.8], "O145": [-3.54, 1.11, 1.24], "O164": [-0.27, -1.48, 3.82], "Si121": [-3.68, 0.04, 2.44], "O143": [1.09, 0.78, 4.22], "O195": [-2.98, 0.6, 3.75], "Si130": [0.2, -0.39, 4.92], "Si100": [-0.4, 1.65, -4.72], "Si103": [2.58, -0.95, -4.29]}}, {"charge": "0", "net_spin_moment_mu_B": 1, "atoms": [{"atom": "F209", "bonds_angstrom": {"Si117": 1.578}, "iao_charge": -0.54}, {"atom": "Si117", "bonds_angstrom": {"F209": 1.578, "O206": 1.584, "O198": 1.597, "O183": 1.622}, "bond_angles_degrees": [105.8, 106.1, 109.4, 109.6, 111.7, 114.0], "iao_charge": 1.9, "iao_charge_in_the_clean_stack": 1.83}, {"atom": "Si105", "bonds_angstrom": {"O174": 1.665, "Si100": 2.279, "Si103": 2.34}, "bond_angles_degrees": [102.5, 114.7, 114.7], "iao_charge": 0.51, "iao_charge_in_the_clean_stack": 1.05}], "distances_across_the_defect_angstrom": {"Si117–Si105": 4.07}, "new_bonds_angstrom": {"Si117–F209": 1.58}, "largest_move_of_a_host_atom_angstrom": {"within 5 Å": 1.07, "beyond": 0.11}, "hirshfeld_spins": {"Si105": 0.56}, "hyperfine_couplings_MHz": [{"atom": "Si105", "isotope": "Si-29", "isotropic": -391.0, "principal_values": [-525.4, -325.7, -321.9]}, {"atom": "Si96", "isotope": "Si-29", "isotropic": -47.0, "principal_values": [-57.8, -42.2, -41.0]}, {"atom": "Si103", "isotope": "Si-29", "isotropic": -49.9, "principal_values": [-57.6, -48.5, -43.7]}, {"atom": "Si93", "isotope": "Si-29", "isotropic": -28.0, "principal_values": [-36.4, -24.5, -23.0]}], "localised_orbitals": [{"eV": -0.16, "spin": "up", "filling": 1.0, "share_on_the_near_atoms": 0.48, "largest_shares": {"Si105": 0.35, "Si100": 0.06, "Si103": 0.06, "Si96": 0.06}}], "included_correction_for_periodic_images_eV": 0.0}, {"charge": "−1", "net_spin_moment_mu_B": 0, "atoms": [{"atom": "F209", "bonds_angstrom": {"Si117": 1.588}, "iao_charge": -0.55}, {"atom": "Si117", "bonds_angstrom": {"O206": 1.581, "F209": 1.588, "O198": 1.6, "O183": 1.625}, "bond_angles_degrees": [103.1, 103.5, 108.2, 109.4, 112.8, 118.7], "iao_charge": 1.89, "iao_charge_in_the_clean_stack": 1.83}, {"atom": "Si105", "bonds_angstrom": {"O174": 1.737, "Si100": 2.322, "Si103": 2.392}, "bond_angles_degrees": [92.8, 100.3, 105.5], "iao_charge": 0.19, "iao_charge_in_the_clean_stack": 1.05}], "distances_across_the_defect_angstrom": {"Si117–Si105": 3.71}, "new_bonds_angstrom": {"Si117–F209": 1.59}, "largest_move_of_a_host_atom_angstrom": {"within 5 Å": 1.09, "beyond": 0.09}, "localised_orbitals": [{"eV": 0.73, "spin": "both", "filling": 1.0, "share_on_the_near_atoms": 0.63, "largest_shares": {"Si105": 0.45, "Si100": 0.09, "Si103": 0.08}}], "included_correction_for_periodic_images_eV": -0.03}], "higher_forms_with_the_passivant": {"charge +1": {"r²SCAN": [{"eV_higher": 0.29, "net_spin_moment_mu_B": 0, "new_bonds_angstrom": {"Si117–F209": 1.58}}]}, "charge 0": {"r²SCAN": [{"eV_higher": 0.21, "net_spin_moment_mu_B": 1, "new_bonds_angstrom": {"Si117–F209": 1.59}}, {"eV_higher": 0.24, "net_spin_moment_mu_B": 1, "new_bonds_angstrom": {"Si117–F209": 1.59}}, {"eV_higher": 0.74, "net_spin_moment_mu_B": 1, "new_bonds_angstrom": {"Si105–F209": 1.61}}, {"eV_higher": 0.95, "net_spin_moment_mu_B": 1, "new_bonds_angstrom": {"Si105–F209": 1.62}}]}, "charge −1": {"r²SCAN": [{"eV_higher": 0.36, "net_spin_moment_mu_B": 0, "new_bonds_angstrom": {"Si105–Si117": 2.52, "Si117–F209": 1.69}}, {"eV_higher": 0.55, "net_spin_moment_mu_B": 0, "new_bonds_angstrom": {"Si117–F209": 1.58}}, {"eV_higher": 0.92, "net_spin_moment_mu_B": 0, "new_bonds_angstrom": {"Si105–Si117": 2.46, "Si117–F209": 1.74}}]}}, "run_times": ["r²SCAN relaxation in our DFT code, 40 runs (207 to 209 atoms): 37 to 807 s each on 16 vCPUs (AMD EPYC, AMD EPYC 9755, Intel Xeon, Intel Xeon 6975P-C, Intel Xeon Platinum 8488C).", "search of the defect's forms with the learned potential PET-MAD, 6 runs (207 to 209 atoms): 167 to 549 s each on 16 vCPUs (AMD EPYC, Intel Xeon).", "r²SCAN single point with a search for lower states in our DFT code, 6 runs (207 to 209 atoms): 67 to 184 s each on 16 vCPUs (AMD EPYC, Intel Xeon, Intel Xeon 6975P-C).", "r²SCAN rough single points on the proposed forms in our DFT code, 14 runs (207 to 209 atoms): 38 to 190 s each on 16 vCPUs (AMD EPYC, Intel Xeon, Intel Xeon 6975P-C, Intel Xeon Platinum 8488C).", "relaxations with a learned potential, and not DFT, 10 runs (207 to 209 atoms): 5 to 13 s each on one shared H100.", "HSE06 relaxation in our DFT code (208 atoms): 17 s on one H200.", "HSE06 single point with a search for lower states in our DFT code (208 atoms): 27 s on one H200.", "HSE06 relaxation in our DFT code, 6 runs (207 to 209 atoms): 183 to 450 s each on 16 vCPUs (AMD EPYC, AMD EPYC 9755, Intel Xeon, Intel Xeon 6975P-C, Intel Xeon Platinum 8488C).", "HSE06 single point with a search for lower states in our DFT code, 5 runs (207 to 209 atoms): 975 to 2,278 s each on 16 vCPUs (AMD EPYC, Intel Xeon).", "HISS single point with a search for lower states in our DFT code, 4 runs (207 to 208 atoms): 800 to 3,688 s each on 16 vCPUs (AMD EPYC, Intel Xeon).", "HISS single point with a search for lower states in our DFT code (208 atoms): 50 s on one H200.", "TASK single point with a search for lower states in our DFT code, 5 runs (207 to 208 atoms): 72 to 259 s each on 16 vCPUs (AMD EPYC, Intel Xeon)."]}